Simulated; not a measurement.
{"formula": "BaIn2", "space_group": "Imma", "property": "orbital make-up of the electronic states", "method": {"name": "r²SCAN, with Löwdin's projections of the states", "program": "our DFT code", "known_error": "In our tests on 61 crystals, our DFT code and VASP agreed within 0.05 eV on a centre and 1 point on a share nine times in ten, but another choice of orbitals often changes a share by 10 to 60% of itself, and typically moves a centre by 0.1 eV, or by 0.3 for an early metal's d and 0.7 for a metal's p."}, "notes": ["Our DFT code projects the states on free atoms' orbitals, made orthogonal by Löwdin's method, and our own script averages over energy, so counts and shares are approximate.", "A shell's centre is the mean energy of the middle 80% of its filled states, over all its element's atoms, and its marks are the means around their 10% and 90% points. Its count includes its share of the bonds, so a formally empty shell has one too.", "Energies are from the Fermi level, and states are counted down to −17 eV. A shell may have gaps between its marks, so its centre is a mean and needn't be a level. Weight in a distant band can pull a mark far out, and the centre too.", "Densities of states are of both spins, and are converged to about 5%, except beside narrow peaks and in dips. Those at the Fermi level are averaged over about 0.1 eV, so beside a steep edge they take in its tail.", "The rest of the states lies in shells that aren't named, such as most elements' outer s, or in no orbital, as between the atoms. Most metals' empty p shells aren't projected on, so their neighbours' counts and shares take in part of that weight.", "The empty d shell of Ba is projected on for the shares, and not for the counts.", "The d shell of Ba is wide enough to take in part of the neighbours' states, so its weight at the Fermi level can be too high.", "These states are calculated without spin–orbit coupling, which would split Ba 5p and In 5p."], "caution": "The crystal's structure or ground state is in some doubt; see the notes after the results.", "values": {"filled_shells": {"Ba 5p": {"electrons_per_atom": 5.9, "centre_eV": -14.33, "lower_mark_eV": -14.7, "upper_mark_eV": -14.0}, "In 5s": {"electrons_per_atom": 1.2, "centre_eV": -5.73, "lower_mark_eV": -7.7, "upper_mark_eV": -2.9}, "In 5p": {"electrons_per_atom": 2.5, "centre_eV": -2.37, "lower_mark_eV": -7.3, "upper_mark_eV": -0.7}}, "states_at_the_fermi_level_per_eV_per_atom": 0.19, "mean_states_per_eV_per_atom_in_ranges_from_the_fermi_level": {"−1.5 to 0 eV": 0.49, "−0.3 to 0 eV": 0.19, "0 to 0.3 eV": 0.15, "0 to 1.5 eV": 0.66}, "shares_at_the_fermi_level_percent": {"In 5p": 51, "Ba 5d": 30, "In 5s": 13, "the rest": 7}, "states_at_the_fermi_level_per_eV_per_atom_of_its_element": {"Ba 5d": 0.17, "In 5s": 0.036, "In 5p": 0.14}}, "structure": {"cell": {"a": 5.282, "b": 8.609, "c": 8.602}, "sites": [["Ba", "4e", 0, 0.25, 0.0479], ["In", "8h", 0, 0.0686, 0.661]], "relaxed_in": "r²SCAN", "starting_structure": "a calculated one from the Materials Project"}, "ground_state": {"method": "r²SCAN", "program": "our DFT code", "energy_above_hull_meV_per_atom": 0, "magnetic_order": "none"}, "notes_on_the_results": {"notes": ["Within 1.5 eV of the Fermi level the density of states, per eV and atom and averaged over about 0.1 eV, is highest (0.97) at the upper end of that range. Within 1.5 eV of the Fermi level it is lowest (0.14) at +0.15 eV.", "The remaining notes are on the crystal's structure and ground state.", "Learned potentials relaxed some other structures of this formula and put them higher, and DFT didn't calculate them, so one may still be lower."]}, "run_times": {"this_property": ["Our DFT code, r²SCAN single point with density of states, 2 runs (6 atoms, 8×8×8 k-mesh, 15×15×15 k-mesh for the density of states): 20 to 28 s each on 16 vCPUs (AMD EPYC).", "Of these, the runs added for the analysis of the shells used 5.3 vCPU-minutes.", "Of these, the runs added for the analysis of the Fermi level used 7.5 vCPU-minutes."]}}